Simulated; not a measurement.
{"formula": "Pt7Ge2Sb", "space_group": "I4/mmm", "property": "Mössbauer parameters", "of": {"nucleus": "121Sb"}, "method": {"name": "r²SCAN", "program": "dft", "known_error": "In our tests its isomer shifts missed 16 measured ones by 0.5 mm/s on average, and its quadrupole couplings missed 83 measured ones of various elements, three of them Sb's, by 10% in the median."}, "notes": ["The parameters are for atoms at rest. Velocities are for the γ ray of 37.13 keV. The coupling is eQVzz, for the ground level's tabulated quadrupole moment Q of −543 mb (Stone, IAEA, INDC(NDS)-0833, 2021).", "The isomer shift is against InSb, from the density at the nucleus by a straight line that is fitted to the measured shifts of 16 sites. In our tests that line put InSb itself at +0.47 mm/s, and not at zero. How well it ranks similar crystals hasn't been tested.", "Spin–orbit coupling is left out, which can move the gradients at and beside Pt and Sb. In our tests it moved some heavy elements' by next to nothing, and Bi's in Bi₂Se₃ by over half."], "structure": {"cell": {"a": 3.98, "c": 20.964}, "sites": [["Pt", "2a", 0, 0, 0], ["Pt", "4d", 0, 0.5, 0.25], ["Pt", "8g", 0, 0.5, 0.1016], ["Ge", "4e", 0, 0, 0.1755], ["Sb", "2b", 0, 0, 0.5]], "relaxed_in": "r²SCAN", "starting_structure": "a calculated one from the Alexandria database"}, "values": {"sites": {"Sb": {"isomer_shift_mm_per_s": 0.0, "quadrupole_coupling_mm_per_s": -2.31, "Vzz_1e21_V_per_m2": 5.27, "asymmetry": 0, "Vzz_axis": "along c"}}}, "ground_state": {"method": "r²SCAN", "program": "dft", "energy_above_hull_meV_per_atom": 36, "magnetic_order": "none"}, "notes_on_the_results": {"notes": ["By Löwdin's projections, Sb's valence shell holds 1.69 s and 3.12 p electrons, of which the p orbital along the axis of Vzz holds 1.05 electrons, and the two across it 1.04 each on average. These counts move charge from anions to cations, so they compare only between sites with like neighbours, and to about 0.03 electron. In our tests an imbalance of under 0.2 electron followed the gradient poorly. In a few test crystals an s electron was worth about −19 mm/s of shift, and a p electron +1."]}, "run_times": {"this_property": ["r²SCAN single point with electric field gradients (10 atoms, 2,700 k-points): 11 s on 16 vCPUs (AMD EPYC).", "r²SCAN single point with electric field gradients (10 atoms, 1,152 k-points): 32 s on 4 vCPUs (Intel Xeon).", "r²SCAN single point (10 atoms, 675 k-points): 36 s on 4 vCPUs (Intel Xeon).", "Together these used 7.5 vCPU-minutes."]}}